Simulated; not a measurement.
{"formula": "TiMn2", "space_group": "P6_3/mmc", "property": "relaxed structure and ground state", "method": {"name": "optB88-vdW", "program": "VASP 6.6.1", "in_general": "The crystal is relaxed with density functional theory in VASP, a plane-wave PAW code, using optB88-vdW, a nonlocal van der Waals functional, with spin. DFT starts from a learned potential's guess (PET-MAD or PET-OMat) where that lies near the starting structure, and from the starting structure too where the guess goes far. A few collinear magnetic orders are tried wherever a moment survives, and the relaxation keeps the starting symmetry unless such an order lowers it. All this is at 0 K, for perfectly ordered crystals, without zero-point energy, spin–orbit coupling or a Hubbard U. VASP gives the energies, forces and stresses, and our own optimiser moves the atoms and the cell, with the stress corrected for the finite cutoff."}, "values": {"volume_Å3_per_atom": 12.49, "density_g_per_cm3": 6.99, "formation_energy_eV_per_atom": -0.313, "band_gap_eV": 0.0, "magnetic_order": "none"}, "structure": {"cell": {"a": 4.712, "c": 7.797}, "sites": [["Ti", "4f", "1/3", "2/3", 0.063], ["Mn", "2a", 0, 0, 0], ["Mn", "6h", 0.8276, 0.6552, 0.25]], "relaxed_in": "optB88-vdW", "starting_structure": "a measured one from the Crystallography Open Database", "before_relaxation": {"space_group": "P6_3/mmc", "cell": {"a": 4.833, "c": 7.938}, "sites": [["Ti", "4f", "1/3", "2/3", 0.064], ["Mn", "2a", 0, 0, 0], ["Mn", "6h", 0.8279, 0.6558, 0.25]]}}, "measured": ["Measured at an unlisted temperature: a = 4.833 Å and c = 7.938 Å (Portugaliae physica 17, 173, 1986; COD 1523418). The relaxed volume is 6.6% smaller. In the measured cell, the relaxed fractional coordinates put every atom within 0.01 Å of its measured place."], "notes_on_the_results": {"notes": ["Relaxed TiMn₂: space group P6_3/mmc, 12 atoms in the primitive cell, 12.49 Å³ per atom, 6.99 g/cm³", "Neighbours: Ti has 12 Mn (3 at 2.76 and 9 at 2.77 Å) and 4 Ti (3 at 2.89 and 1 at 2.92 Å). Mn1 has 6 Mn at 2.40 Å and 6 Ti at 2.76 Å [icosahedron]. Mn2 has 6 Mn (2 at 2.27, 2 at 2.40 and 2 at 2.44 Å) and 6 Ti at 2.77 Å [icosahedron].", "Formation energy: −0.313 eV per atom, from hcp Ti (space group P6_3/mmc) and antiferromagnetic γ-Mn (space group I4/mmm, not its usual form).", "Magnetism: no moments.", "This is the lowest state found from 16 collinear starts. On the structure relaxed from parallel spins, rougher runs with fewer k-points give the states these energies in meV per magnetic atom, by the share of Mn1–Mn1 pairs that are opposed: no moments, 0; half at 3.89 Å (0.2 to 0.4 μB on only 5/8 of the Mn), +0.2; all at 3.89 Å (0.4 μB on only 1/4 of the Mn), +0.6. The atoms that count as magnetic here are half of the Mn.", "Band gap (optB88-vdW): none, so it is a metal. The density of states at the Fermi level, averaged over about 0.1 eV, is 1.44 per eV per atom."]}, "run_times": {"this_calculation": ["The learned potential PET-OMat, first guess at the structure, which DFT may not use (12 atoms): 8 s on 4 vCPUs (Intel Xeon).", "VASP, optB88-vdW single point, 21 runs (12 atoms): from 1.9 min (48 k-points, spin-polarised, light settings) to 40 min (486 k-points, spin-polarised) on 16 vCPUs, summing to 3.7 h.", "VASP, optB88-vdW single point, 10 runs (24 atoms, spin-polarised): from 13 min (98 k-points, light settings) to 2.8 h (96 k-points, light settings) on 32 vCPUs, summing to 8.1 h.", "The learned potential PET-OMat, finite-difference Hessian to precondition DFT's relaxation, 11 runs: from 8 s to 15 s (both of those: 12 atoms) on 4 vCPUs, summing to 1.9 min.", "VASP, optB88-vdW relaxation, 10 runs (12 atoms): from 10 min (405 k-points, 3 steps) to 44 min (144 k-points, spin-polarised, 7 steps) on 16 vCPUs, summing to 4.7 h.", "VASP, optB88-vdW relaxation, 2 runs (24 atoms, 243 k-points, spin-polarised): 93 min (4 steps) and 3.1 h (7 steps) on 32 vCPUs (AMD EPYC).", "VASP, optB88-vdW single point, with its SCF unconverged (24 atoms, 96 k-points, spin-polarised, light settings): 3.0 h on 32 vCPUs (AMD EPYC).", "VASP, check of an input that wasn't run, unfinished: 1 s on 32 vCPUs (Intel Xeon).", "VASP, optB88-vdW single point with band energies (12 atoms, 405 k-points, bands at 88 k-points): 7.4 min on 16 vCPUs (AMD EPYC).", "Together these used 641 vCPU-hours."]}}